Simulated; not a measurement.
{"formula": "MgAg2In", "space_group": "P6_3/mmc", "property": "optical response and colour of a metal", "method": {"name": "r²SCAN", "program": "dft", "known_error": "In our tests on 21 metals, its reflectance near 633 nm missed the measured one by 4 percentage points in the median, but by 19 to 28 in copper, TiN and AuAl₂, and in an earlier test by 38 in VN."}, "notes": ["The spectrum is that of independent particles, without local fields or spin–orbit coupling. The free electrons' damping isn't calculated, but taken as 0.1 eV. The transitions between bands are smeared by 0.1 eV, and their lifetimes, which would smooth peaks and dips, are left out.", "A reflectance is a flat surface's at normal incidence, and the colour is that of its mirror reflection in daylight. They and ε are means over polarisations. The film is free-standing and has that mean ε, and the sunlight is AM1.5G. The sphere is far smaller than the wavelength, and a value for a range is a mean over photon energy.", "r²SCAN puts the filled d bands of Ag too high, so any transitions from them begin too low, in a true metal by some tenths of an eV.", "The lowest plasmon is taken as the first energy at which ε₁ rises through zero with an ε₂ under 2, or under 5 if that zero is sharp. The strongest peak of energy loss can lie far higher. Over 8 eV ε₁ often grazes zero, so the plasmon can be many eV wide, and another zero could have counted. Its energy hasn't been tested against measurement."], "values": {"unscreened_plasma_energy_of_free_electrons_eV": 6.72, "least_unscreened_plasma_energy_over_polarisations_eV": 6.6, "polarisation_of_plasmon_and_onset": "none, as they are those of the mean ε", "lowest_plasmon_eV": 9.53, "interband_onset_eV": null, "reflectance_percent": {"450 nm": 67, "550 nm": 64, "633 nm": 59, "650 nm": 58}, "permittivity_at_633_nm": {"ε1": 4.1, "ε2": 31}, "interband_ε2": {"0.5 eV": 18, "0.75 eV": 14, "1 eV": 9.5, "1.25 eV": 9.7, "1.5 eV": 15, "2 eV": 32, "3 eV": 15, "5 eV": 2.2}, "colour_CIELAB": {"L*": 84, "a*": 0, "b*": -3, "C*": 3}, "sunlight_absorbed_by_an_opaque_piece_percent": 33, "daylight_through_a_10_nm_film_percent": 14, "width_of_hyperbolic_range_eV": 0.0, "absorption_of_a_small_sphere_in_water_um2_per_um3": {"400 to 700 nm": 11, "700 to 1350 nm": 6.7}, "mean_interband_ε2_from_800_to_2500_nm": 13}, "structure": {"cell": {"a": 4.66, "c": 8.365}, "sites": [["Mg", "2a", 0, 0, 0], ["Ag", "4f", "1/3", "2/3", 0.5859], ["In", "2c", "1/3", "2/3", 0.25]], "relaxed_in": "r²SCAN", "starting_structure": "a calculated one from the Open Quantum Materials Database"}, "ground_state": {"method": "r²SCAN", "program": "dft", "energy_above_hull_meV_per_atom": 15, "magnetic_order": "none"}, "notes_on_the_results": {"notes": ["The free electrons' plasma energy is 6.72 eV (6.6 across c and 6.9 along c). The mean ε₁ first rises through zero at 1.43 eV, but with an ε₂ of 15 that is too damped to count as a plasmon. The lowest zero that is sharp, or has little loss, is the plasmon at 9.53 eV.", "Up to 8 eV, the mean ε₂ of the transitions between bands has a local peak of 35 at 2.1 eV. It is already over 1 at 0.3 eV, the lowest energy that is looked at, so no onset is given. A clear window, in which it stays under 1 just above the plasmon, is looked for only where the plasmon lies under 5 eV.", "At 633 nm, by axis, ε is −1.3 + 25i across c and 15 + 45i along c. Depending on the polarisation, it reflects 58% across c and 62% along c, a contrast of 4 points.", "Between 0.5 and 5 eV, a small sphere of it in water absorbs with its most prominent peak at 1.26 eV, where its cross-section for each volume is 13 μm² per μm³ and ε is −3.4 + 5.4i for the polarisation that absorbs most. By 5 eV that cross-section has risen further, to 243. The sphere's plasmon needs ε₁ near −3.5 and a small ε₂.", "From 1.30 eV to 1.65 eV, ε₁ is negative for one polarisation and positive for another, and that is the widest of several such stretches. But to count as hyperbolic it has to be larger in size than ε₂ in both, and no such range is 0.05 eV wide. Within that stretch it comes nearest at 1.34 eV, where ε is −7.7 + 16i across c and 4.3 + 7.9i along c.", "The remaining notes are on the crystal's structure and ground state.", "The crystal lies 15 meV per atom above another structure of this formula, one from the Materials Project in space group Fm-3m."]}, "run_times": {"this_property": ["r²SCAN single point with independent-particle optics (8 atoms, 600 k-points, 109 bands, k·p interpolation between the k-points): 74 s on 4 vCPUs (Intel Xeon)."]}}